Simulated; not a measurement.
{"formula": "Au2InAlTe4", "space_group": "I-4", "property": "dielectric response", "method": {"name": "r²SCAN perturbation theory for the field, and r²SCAN+rVV10 finite displacements for the vibrations, at 0 K", "program": "dft", "known_error": "In our tests against measurements, in r²SCAN, electronic permittivities were typically 5% off (81 crystals)."}, "notes": ["The remaining notes are on the crystal's structure and ground state.", "The ground state's two gaps alone don't show whether spin–orbit coupling has inverted the bands.", "Without spin–orbit coupling, a narrow gap in r²SCAN+rVV10 of a compound of Sb, Te, Hg or Tl can be too wide as well as too narrow.", "With spin–orbit coupling a gap in r²SCAN+rVV10 is usually too narrow, unless the bands are inverted, so it needn't be nearer the real one than the gap without."], "caution": "Some of these results are doubtful; see the notes after them.", "structure": {"cell": {"a": 6.312, "c": 12.503}, "sites": [["Au", "2a", 0, 0, 0], ["Au", "2c", 0, 0.5, 0.25], ["In", "2b", 0, 0, 0.5], ["Al", "2d", 0, 0.5, 0.75], ["Te", "8g", 0.2375, 0.2502, 0.8694]], "relaxed_in": "r²SCAN+rVV10", "starting_structure": "a calculated one from the Open Quantum Materials Database"}, "values": {"static_permittivity": null, "electronic_permittivity": null, "ionic_permittivity": null, "refractive_index": null, "principal_refractive_indices": null, "birefringence": null, "reflectance_below_the_gap": null, "electronic_polarisability_Å3_per_formula_unit": null, "static_permittivity_tensor": null, "electronic_permittivity_tensor": null, "born_charges_e": null, "infrared_active_frequencies_cm-1": null, "permittivity_that_each_adds": null, "other_optical_frequencies_cm-1": null, "highest_polar_longitudinal_frequency_cm-1": null}, "ground_state": {"method": "r²SCAN+rVV10", "program": "dft", "energy_above_hull_meV_per_atom": 46, "magnetic_order": "none"}, "notes_on_the_results": {"notes": ["The numbers that follow are only as calculated, and are too unsure to count as results. In r²SCAN+rVV10 the least direct gap is only 0.21 eV, under our limit of 0.3 eV, below which the response to a field may not be converged.", "Electronic permittivity ε∞, with the ions held: 13.10 in the plane of a and b and 13.48 along c, with a mean of 13.23. Well below the gap and above the vibrations, the mean gives a refractive index of 3.637, and the birefringence is 0.052, with the higher index for a field along c. The least direct gap is only 0.21 eV in r²SCAN+rVV10, whose gaps are usually too narrow, so the electronic permittivity and the figures that grow with it may be too large. In our tests r²SCAN's ε∞ was 7% above measurement in GaAs, but 29% in Cu₂O, whose band edge has d states.", "Born charges in e, as means over directions: Au1 +1.72, Au2 +1.68, In +2.91, Al +2.38, Te −2.17 (principal values −3.05, −1.99 and −1.48).", "Static permittivity, with the ions free and the cell held: 18.6 in the plane of a and b and 17.6 along c, with a mean of 18.3. Of the 5.03 that the ions add to the mean permittivity, 1.29 comes from the vibration at 15 cm⁻¹ (kinetic energy 72% Au and 24% Te), 0.75 from that at 49 cm⁻¹ (40% Te, 32% Au and 23% In) and 0.53 from that at 94 cm⁻¹ (47% Te, 38% Au and 12% In). The polar vibrations' mean frequency, weighted by what each adds and taken over inverse squares, is 27 cm⁻¹.", "Optical vibrations at Γ, without the longitudinal shift, in cm⁻¹: 15* (×2), 31*, 42*, 49* (×2), 94* (×2), 115*, 128*, 132, 134* (×2), 137, 144, 167* (×2), 175*, 295*, 297* (×2). Those marked * are infrared-active. The lowest optical vibration's kinetic energy is 72% Au and 24% Te, and the highest one's 88% Al and 12% Te. With the field that a long polar wave brings, the highest frequency in any direction is 305 cm⁻¹.", "The lowest frequency is too near zero to tell whether the crystal would distort, since for such a vibration a real one under 20 cm⁻¹ can't be told from an imaginary one.", "Spin–orbit coupling more than halves the gap in r²SCAN+rVV10, so these values, which leave it out, may be far off."]}, "run_times": {"this_property": ["r²SCAN+rVV10 finite-difference Γ-point phonons with their ground state (8 atoms, 144 k-points): 2.5 min on 16 vCPUs (Intel Xeon).", "r²SCAN DFPT permittivity and Born charges with their ground state (8 atoms, 144 k-points, 9×9×9 k-mesh for the density and further k-points of its own for the field's response): 4.1 min on 16 vCPUs (Intel Xeon).", "Together these used 1.8 vCPU-hours."]}}